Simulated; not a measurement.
{"formula": "Hf3Zr3AlSb2", "space_group": "P-62m", "property": "electric field gradients and quadrupole couplings", "method": {"name": "r²SCAN", "program": "dft", "known_error": "In our tests on 74 crystals, 83 quadrupole couplings of various elements lay typically 10% from the measured ones, and within 25% four times in five, though small ones can be far off."}, "notes": ["The gradients are for atoms at rest. Vzz is the tensor's principal value of largest size. A coupling is the size of eQVzz/h, for the isotope's tabulated quadrupole moment Q (Stone, IAEA, INDC(NDS)-0833, 2021).", "Spin–orbit coupling is left out, which can move the gradients at and beside Hf and Sb. In our tests it moved some heavy elements' by next to nothing, and Bi's in Bi₂Se₃ by over half."], "caution": "Some of these results are doubtful; see the notes after them.", "values": {"sites": {"Hf": {"Vzz_1e21_V_per_m2": -5.55, "asymmetry": 0.36, "isotope": "177Hf", "quadrupole_coupling_size_MHz": 452, "highest_NQR_line_MHz": 95.6}, "Zr": {"Vzz_1e21_V_per_m2": -8.15, "asymmetry": 0.41, "isotope": "91Zr", "quadrupole_coupling_size_MHz": 34.7, "highest_NQR_line_MHz": 10.1}, "Al": {"Vzz_1e21_V_per_m2": -2.14, "asymmetry": 0.0, "isotope": "27Al", "quadrupole_coupling_size_MHz": 7.58, "highest_NQR_line_MHz": 2.27}, "Sb": {"Vzz_1e21_V_per_m2": 1.85, "asymmetry": 0.0, "Vzz_axis": "along c", "isotope": "121Sb", "quadrupole_coupling_size_MHz": 24.3, "highest_NQR_line_MHz": 7.3}}}, "structure": {"cell": {"a": 7.532, "c": 3.993}, "sites": [["Hf", "3f", 0.2405, 0, 0], ["Zr", "3g", 0.5987, 0, 0.5], ["Al", "1b", 0, 0, 0.5], ["Sb", "2c", "1/3", "2/3", 0]], "relaxed_in": "r²SCAN", "starting_structure": "a calculated one from the Open Quantum Materials Database"}, "ground_state": {"method": "r²SCAN", "program": "dft", "energy_above_hull_meV_per_atom": 0, "magnetic_order": "none"}, "notes_on_the_results": {"notes": ["By Löwdin's projections, Sb's p orbital along the axis of Vzz holds 1.25 electrons, and the two across it 1.27 each on average. These counts move charge from anions to cations, so they compare only between sites with like neighbours, and to about 0.03 electron. In our tests an imbalance of under 0.2 electron followed the gradient poorly.", "At Hf, Zr and Al, a coarser mesh of k-points may change the gradient by up to a quarter, or by 0.04 × 10²¹ V/m² where it is small."]}, "run_times": {"this_property": ["r²SCAN single point with electric field gradients (9 atoms, 2,541 k-points): 25 s on 16 vCPUs (AMD EPYC).", "r²SCAN single point with electric field gradients (9 atoms, 1,296 k-points): 50 s on 4 vCPUs (AMD EPYC).", "r²SCAN single point (9 atoms, 637 k-points): 37 s on 4 vCPUs (AMD EPYC).", "Together these used 12 vCPU-minutes."]}}